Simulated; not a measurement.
{"subject": "Diffusion of one Ru adatom at an A step (with a square microfacet) of Ag(111)", "series": ["Adatoms at an A step (with a square microfacet) of Ag(111), in which the adatom changes", "Ru adatoms at an A step (with a square microfacet) of metals' close-packed faces, in which the substrate's metal changes"], "substrate": "The cell has Ag₈₀ and one adatom, in 11.53 × 11.89 Å at 90°, and is 24.9 Å high. It was cut from the fcc crystal (a = 4.077 Å in r²SCAN+rVV10), with close-packed rows along x, and its lowest 40 atoms are held. The slab is the vicinal (3 2 2) face, whose straight steps have no kinks and lie only four or five rows apart. The clean slab was relaxed in each semilocal method, also from one random shake, which found nothing lower by over 0.02 eV. No other reconstruction was tried, whatever the real face does.", "method": {"r²SCAN+rVV10": "Plane-wave PAW in the DFT code, with a cutoff of 450 eV (the middle of a smooth one), 3 × 3 k-points centred on Γ, Gaussian smearing of 0.15 eV extrapolated to zero, and a dipole correction. Spin is collinear, with a free moment. Each site and saddle is converged to 0.03 eV/Å on DFT's own forces, and each saddle's DFT curvature along its path is negative or nearly zero, unless a doubt says otherwise. Forces had an SCF tolerance of 1e-6 eV an atom, which is looser than the default. Each energy had the default, and the program's search for lower electronic states.", "PBEsol": "Converged in the same way at its own lattice constant (-0.6%), with a cutoff of 420 eV. Its points began at r²SCAN+rVV10's, and it had no search of its own for other sites or paths.", "RPBE": "Converged in the same way at its own lattice constant (+3.3%), with a cutoff of 420 eV. Its points began at r²SCAN+rVV10's, and it had no search of its own for other sites or paths.", "search": "The learned potential PET-MAD-S v1.6.0 and then PET-OMat-S v1.0.0, corrected to this case's 42 r²SCAN+rVV10 points, proposed the structures. From 19 unlike places it found 6 sites and traced 6 paths between sites, and 3 exchanges with one surface atom, of which DFT followed the lowest if it came within about 0.6 eV of the hops. Every energy here is DFT's, but which sites a saddle joins, and the stability of each point in other directions, rest on that corrected potential.", "left_out": "The energies have no zero-point or thermal part, and no spin–orbit coupling. The cell is neutral, and the surface has no defects but those named."}, "known_errors": ["Against 5 measured barriers along steps, r²SCAN+rVV10's median error is 35% (0.27 eV), and against 10 measured Ehrlich–Schwoebel barriers it is 0.15 eV (120% of their mean size), with 0.68 eV the worst. PBEsol's are 39% and 136%, and RPBE's 30% and 98%. Always guessing the median measured value would err by 18% and 0.05 eV (44%), so both miss our marks. It was noticed afterwards that one measured descent probably counts from a trap at the step's brink. Counted so, r²SCAN+rVV10's median error falls to 0.10 eV (85%), which still misses. Real steps have kinks, at which descent can be easier. On flat faces, mostly of metals, r²SCAN+rVV10's barriers have a median error of 26% against 87 measurements, which misses our mark of 20%.", "Against 26 measured adsorption energies of metal atoms, nearly all on metals, r²SCAN+rVV10's median error is 26% (0.53 eV; always guessing the measured median gives 15%), and it binds too strongly in 21. That misses our mark of 10%.", "A harder search from other starts, begun on another potential, was made for 7 random cases of this sort (1 slower one had not ended, and may do worse). It changed none of 27 barriers by over 0.03 eV, and 1 more had a value in only one of the searches. Rearranged structures are only met by chance, and it met one over 0.1 eV below the usual search's lowest in none of those cases.", "In 4 random cases at steps, one more layer with a finer k-mesh and more vacuum changed barriers by a mean of 0.02 eV (4% of their mean size) and at most 0.05 eV, and adsorption energies by a mean of 0.01 eV (1% or less of their mean size) and at most 0.01 eV. It changed one case's Ehrlich–Schwoebel barriers by more, from +0.09 to -0.06 eV by a hop, and from -0.07 to -0.16 by exchange. Wider terraces weren't tried. "], "meanings": "An adsorption energy is from the clean slab and the free atom, and is negative where the atom binds. The terrace's hop runs along the step, between the first and second rows behind the edge's own, though here its highest saddle lies between the second and the third in r²SCAN+rVV10, PBEsol and RPBE. A barrier for descending counts from the lowest site at the brink, or from the terrace's if the brink has none. An Ehrlich–Schwoebel barrier is the descent's saddle less that of the terrace's hop. In an exchange the adatom takes the place of an atom of the edge, and pushes it out to the step's foot. Exchange on the terrace and along the foot isn't covered, though on some (100) faces it is the terrace's easier move.", "doubts": ["Some of these results are doubtful; see the notes after them."], "energies_eV": {"barrier for hopping on the terrace": {"r²SCAN+rVV10": 0.038, "PBEsol": 0.065, "RPBE": 0.064}, "barrier for hopping along the step's foot": {"r²SCAN+rVV10": 0.411, "PBEsol": 0.536, "RPBE": 0.41}, "barrier for descending by a hop": {"r²SCAN+rVV10": 0.658, "PBEsol": 0.795, "RPBE": 0.568}, "Ehrlich–Schwoebel barrier, by a hop": {"r²SCAN+rVV10": 0.668, "PBEsol": 0.765, "RPBE": 0.549}, "barrier for descending by exchange": {"r²SCAN+rVV10": 0.134, "PBEsol": 0.036, "RPBE": 0.034}, "Ehrlich–Schwoebel barrier, by exchange": {"r²SCAN+rVV10": 0.144, "PBEsol": 0.006, "RPBE": 0.015}, "energy at the step's foot, from the terrace": {"r²SCAN+rVV10": -0.856, "PBEsol": -1.031, "RPBE": -0.709}, "adsorption energy at the step's foot": {"r²SCAN+rVV10": -3.56, "PBEsol": -4.151, "RPBE": -2.756}, "adsorption energy in the rearranged structure": {"r²SCAN+rVV10": -3.96}}, "agreement_between_methods": ["The barrier for hopping along the step's foot spans 0.126 eV among these 3 methods, or 28% of their mean size.", "The adsorption energy at the step's foot spans 1.395 eV among these 3 methods, or 40% of their mean size.", "Of descent by a hop and descent by exchange, descent by exchange is lower in r²SCAN+rVV10, PBEsol and RPBE.", "They agree on the sign of each energy that more than one of them gives."], "rates_per_second": {"about": "At 25, 100, 250 and 400 °C, for crossing one copy of that saddle from the site that its barrier counts from, by transition-state theory with no tunnelling or recrossing. Every method takes r²SCAN+rVV10's prefactors, which treat the adatom alone, on a held slab, as a quantum harmonic oscillator. The prefactors haven't been checked against measurements, and an error of 0.1 eV in a barrier changes a rate 49-fold at 25 °C and 5.6-fold at 400 °C.", "hopping on the terrace": {"prefactor": "1.0e12, 1.0e12, 1.0e12, 1.0e12 (from vibrations of 1.0, 3.0 and 4.3 THz at the site, and 2.9 and 4.2 THz across the saddle)", "note": "The barrier is under 3 kT from 25 °C in r²SCAN+rVV10, PBEsol and RPBE. The motion is then no longer by separate hops, and the rate is only a scale.", "r²SCAN+rVV10": "2.4e11, 3.2e11, 4.5e11, 5.4e11", "PBEsol": "8.3e10, 1.4e11, 2.5e11, 3.4e11", "RPBE": "8.6e10, 1.4e11, 2.5e11, 3.4e11", "fastest_over_slowest": "2.9, 2.3, 1.8, 1.6"}, "hopping along the step's foot": {"prefactor": "3.5e12, 3.5e12, 3.5e12, 3.5e12 (from vibrations of 3.1, 3.6 and 4.1 THz at the site, and 3.0 and 4.3 THz across the saddle)", "r²SCAN+rVV10": "4.0e5, 9.8e6, 3.8e8, 2.9e9", "PBEsol": "3.0e3, 2.0e5, 2.4e7, 3.4e8", "RPBE": "4.1e5, 1.0e7, 3.9e8, 3.0e9", "fastest_over_slowest": "1.3e2, 50, 16, 8.8"}, "descending by a hop": {"prefactor": "2.0e12, 2.0e12, 2.0e12, 2.0e12 (from vibrations of 2.2, 2.2 and 4.1 THz at the site, and 2.6 and 3.8 THz across the saddle)", "r²SCAN+rVV10": "1.5e1, 2.6e3, 9.2e5, 2.4e7", "PBEsol": "7.3e-2, 3.7e1, 4.4e4, 2.2e6", "RPBE": "5.0e2, 4.3e4, 6.8e6, 1.1e8", "fastest_over_slowest": "6.9e3, 1.2e3, 1.5e2, 50"}, "descending by exchange": {"prefactor": "1.0e12, 1.0e12, 1.0e12, 1.0e12 (assumed to be that for hopping on the terrace, so these rates may be tenfold off or more)", "note": "The barrier is under 3 kT from 25 °C in PBEsol and RPBE, and from 250 °C in r²SCAN+rVV10. The motion is then no longer by separate hops, and the rate is only a scale.", "r²SCAN+rVV10": "5.6e9, 1.6e10, 5.3e10, 1.0e11", "PBEsol": "2.6e11, 3.4e11, 4.7e11, 5.6e11", "RPBE": "2.8e11, 3.6e11, 4.9e11, 5.8e11", "fastest_over_slowest": "49, 22, 9.2, 5.6"}}, "sites_and_saddles_in_r²SCAN+rVV10": {"terrace site": {"nearest_neighbours_A": "2 Ag at 2.62, 1 Ag at 2.97, 1 Ag at 2.98", "distance_beyond_the_edge's_row_A": -4.92, "height_over_the_edge's_row_A": 2.06, "most_displaced_atom_of_the_slab": "Ag, by 0.19 Å", "adatom's_Bader_charge_e": 0.15, "adatom's_Hirshfeld_moment_muB": 2.78, "cell's_moment_muB": 2.67, "change_in_the_work_function_eV": -0.23, "atoms_around_the_adatom_A": "Ru 0.00 0.00 0.00; Ag 1.58 -0.42 -2.05; Ag -1.58 -0.42 -2.05; Ag 0.00 1.97 -2.23; Ag 0.00 -2.68 -1.31; Ag 2.90 2.04 -2.39; Ag -2.90 2.04 -2.39; Ag 2.90 -2.82 -1.42; Ag -2.90 -2.82 -1.42"}, "saddle on the terrace": {"energy_over_the_terrace_site_eV": 0.038, "nearest_neighbours_A": "2 Ag at 2.63, 1 Ag at 2.86", "distance_beyond_the_edge's_row_A": 5.67, "height_over_the_edge's_row_A": -0.28, "most_displaced_atom_of_the_slab": "Ag, by 0.18 Å", "adatom's_Bader_charge_e": 0.16, "adatom's_Hirshfeld_moment_muB": 2.82, "cell's_moment_muB": 2.75, "change_in_the_work_function_eV": -0.22, "adatom's_rough_share_of_the_motion_along_the_path": 0.83, "atoms_around_the_adatom_A": "Ru 0.00 0.00 0.00; Ag -0.55 1.05 -2.34; Ag 1.04 -1.58 -1.82; Ag -1.88 -1.41 -1.63; Ag 2.32 0.94 -2.08; Ag -0.47 -3.87 -1.22; Ag -3.39 0.98 -2.19"}, "site at the brink": {"energy_over_the_terrace_site_eV": 0.048, "nearest_neighbours_A": "2 Ag at 2.67, 1 Ag at 2.69", "distance_beyond_the_edge's_row_A": -1.59, "height_over_the_edge's_row_A": 2.07, "most_displaced_atom_of_the_slab": "Ag, by 0.11 Å", "adatom's_Bader_charge_e": 0.14, "adatom's_Hirshfeld_moment_muB": 2.85, "cell's_moment_muB": 2.71, "change_in_the_work_function_eV": -0.23, "atoms_around_the_adatom_A": "Ru 0.00 0.00 0.00; Ag 1.50 0.47 -2.16; Ag -1.50 0.46 -2.16; Ag 0.00 -2.08 -1.72; Ag 0.00 2.85 -2.56; Ag 2.86 -1.95 -1.68; Ag -2.87 -1.95 -1.68"}, "saddle of the descent by a hop": {"energy_over_the_terrace_site_eV": 0.706, "nearest_neighbours_A": "1 Ag at 2.64, 1 Ag at 2.65", "distance_beyond_the_edge's_row_A": 1.21, "height_over_the_edge's_row_A": 1.81, "most_displaced_atom_of_the_slab": "Ag, by 0.07 Å", "adatom's_Bader_charge_e": 0.14, "adatom's_Hirshfeld_moment_muB": 3.1, "cell's_moment_muB": 3.12, "change_in_the_work_function_eV": -0.21, "adatom's_rough_share_of_the_motion_along_the_path": 0.96, "atoms_around_the_adatom_A": "Ru 0.00 0.00 0.00; Ag -1.51 0.82 -2.01; Ag 1.52 0.82 -2.01; Ag 0.01 3.22 -2.37; Ag -1.43 -1.39 -3.80; Ag 1.44 -1.39 -3.80"}, "saddle of the descent by exchange": {"energy_over_the_terrace_site_eV": 0.182, "nearest_neighbours_A": "1 Ag at 2.62, 1 Ag at 2.63, 1 Ag at 2.74, 1 Ag at 2.85", "distance_beyond_the_edge's_row_A": -0.79, "height_over_the_edge's_row_A": 1.5, "most_displaced_atom_of_the_slab": "Ag, by 1.25 Å, with its neighbours 1 Ag at 2.60, 1 Ru at 2.62, 1 Ag at 2.71, 1 Ag at 2.91, 1 Ag at 3.10 Å", "adatom's_Bader_charge_e": 0.09, "adatom's_Hirshfeld_moment_muB": 2.55, "cell's_moment_muB": 2.48, "change_in_the_work_function_eV": -0.09, "adatom's_rough_share_of_the_motion_along_the_path": 0.33, "atoms_around_the_adatom_A": "Ru 0.00 0.00 0.00; Ag -0.89 -2.16 -1.18; Ag 1.19 1.49 -1.81; Ag -1.73 1.31 -1.67; Ag 2.37 -1.00 -1.21; Ag -3.33 -1.00 -1.21; Ag 1.08 -0.84 -3.65; Ag -1.74 -0.85 -3.63"}, "site at the step's foot": {"energy_over_the_terrace_site_eV": -0.856, "nearest_neighbours_A": "2 Ag at 2.68, 2 Ag at 2.76, 1 Ag at 2.79", "distance_beyond_the_edge's_row_A": 2.39, "height_over_the_edge's_row_A": -0.15, "most_displaced_atom_of_the_slab": "Ag, by 0.11 Å", "adatom's_Bader_charge_e": 0.09, "adatom's_Hirshfeld_moment_muB": 2.31, "cell's_moment_muB": 2.19, "change_in_the_work_function_eV": -0.04, "atoms_around_the_adatom_A": "Ru 0.00 0.00 0.00; Ag -1.51 0.16 -2.21; Ag 1.51 0.16 -2.21; Ag 1.46 2.32 -0.27; Ag -1.46 2.32 -0.27; Ag 0.00 -2.27 -1.62; Ag 0.00 2.61 -2.70; Ag 2.88 -2.28 -1.66; Ag -2.88 -2.27 -1.66"}, "saddle along the step's foot": {"energy_over_the_terrace_site_eV": -0.445, "nearest_neighbours_A": "1 Ag at 2.60, 1 Ag at 2.79, 2 Ag at 2.81", "distance_beyond_the_edge's_row_A": 2.96, "height_over_the_edge's_row_A": -0.15, "most_displaced_atom_of_the_slab": "Ag, by 0.26 Å", "adatom's_Bader_charge_e": 0.14, "adatom's_Hirshfeld_moment_muB": 2.63, "cell's_moment_muB": 2.43, "change_in_the_work_function_eV": -0.1, "adatom's_rough_share_of_the_motion_along_the_path": 0.78, "atoms_around_the_adatom_A": "Ru 0.00 0.00 0.00; Ag -0.01 0.76 -2.49; Ag -0.01 2.76 -0.41; Ag 1.43 -1.71 -1.70; Ag -1.44 -1.71 -1.70; Ag 2.86 0.69 -2.20; Ag -2.88 0.69 -2.20; Ag 2.85 2.86 -0.40; Ag -2.87 2.86 -0.40"}, "rearranged structure": {"energy_over_the_terrace_site_eV": -1.255, "nearest_neighbours_A": "2 Ag at 2.73, 1 Ag at 2.79, 3 Ag at 2.81, 1 Ag at 2.84, 1 Ag at 2.87", "distance_beyond_the_edge's_row_A": -0.01, "height_over_the_edge's_row_A": -0.12, "most_displaced_atom_of_the_slab": "Ag, by 2.78 Å, with its neighbours 1 Ag at 2.73, 1 Ag at 2.75, 1 Ru at 2.79, 1 Ag at 2.80, 1 Ag at 2.86 Å", "adatom's_Bader_charge_e": 0.06, "adatom's_Hirshfeld_moment_muB": 2.02, "cell's_moment_muB": 2.04, "change_in_the_work_function_eV": 0.0, "atoms_around_the_adatom_A": "Ru 0.00 0.00 0.00; Ag 1.46 0.26 -2.29; Ag -1.46 0.28 -2.29; Ag 1.40 -2.35 0.55; Ag 1.43 2.41 -0.25; Ag -0.07 -2.20 -1.75; Ag -1.42 2.41 -0.26; Ag -2.84 0.00 0.14; Ag 2.87 0.01 0.18; Ag 0.01 2.73 -2.73; Ag -2.90 -2.19 -1.67; Ag 2.93 -2.19 -1.73"}}, "clean_surface": {"work_function_eV": {"r²SCAN+rVV10": 4.37, "PBEsol": 4.47, "RPBE": 4.13}}, "free_atom": {"moment_muB": {"r²SCAN+rVV10": 4.0, "PBEsol": 4.0, "RPBE": 4.0}}, "notes_on_the_results": {"doubts": ["The search met a structure in which the atom has gone beneath the surface, or displaced or reacted with its atoms, and which is 0.40 eV lower in r²SCAN+rVV10. So any barriers are those of a metastable adatom. In r²SCAN+rVV10 that structure is the exchange's end."]}, "run_times": ["r²SCAN+rVV10 relaxation of a bulk metal in the DFT code (1 atoms): 8 s on 8 vCPUs (AMD EPYC).", "r²SCAN+rVV10 relaxation of a clean slab (80 atoms): 582 s on 16 vCPUs (AMD EPYC).", "search for sites and paths on the learned potential PET-MAD-S v1.6.0 (81 atoms): 559 s on 8 vCPUs (AMD EPYC).", "r²SCAN+rVV10 single points that steer the search in the DFT code, 13 runs (81 atoms): 201 to 1,260 s each on 16 vCPUs (AMD EPYC, AMD EPYC 9755, Intel Xeon, Intel Xeon 6975P-C, Intel Xeon Platinum 8488C).", "search for sites and paths on the learned potential PET-OMat-S v1.0.0, corrected to the DFT points so far, 6 runs (81 atoms): 213 to 393 s each on 8 vCPUs (AMD EPYC, Intel Xeon).", "r²SCAN+rVV10 points that settle a minimum, and its search for lower states, in the DFT code, 7 runs (81 atoms): 751 to 1,325 s each on 16 vCPUs (AMD EPYC, Intel Xeon, Intel Xeon 6975P-C).", "r²SCAN+rVV10 points that settle a saddle, and its search for lower states, in the DFT code, 4 runs (81 atoms): 1,958 to 3,069 s each on 16 vCPUs (AMD EPYC, Intel Xeon, Intel Xeon 6975P-C).", "r²SCAN+rVV10 single point of a clean slab, with the search for lower states, in the DFT code (80 atoms): 479 s on 16 vCPUs (AMD EPYC).", "r²SCAN+rVV10 states of a free atom in the DFT code (1 atoms): 40 s on 8 vCPUs (AMD EPYC).", "r²SCAN+rVV10 single points for the adatom's vibrations in the DFT code, 6 runs (81 atoms): 1,220 to 2,741 s each on 16 vCPUs (AMD EPYC, Intel Xeon).", "PBEsol relaxation of a bulk metal in the DFT code (1 atoms): 8 s on 8 vCPUs (AMD EPYC).", "PBEsol relaxation of a clean slab, 2 runs (80 atoms): 45 to 281 s each on 16 vCPUs (AMD EPYC).", "PBEsol single point of a clean slab, with the search for lower states, in the DFT code (80 atoms): 314 s on 16 vCPUs (AMD EPYC).", "PBEsol states of a free atom in the DFT code (1 atoms): 14 s on 8 vCPUs (AMD EPYC).", "PBEsol points that settle a minimum, and its search for lower states, in the DFT code, 3 runs (81 atoms): 290 to 689 s each on 16 vCPUs (AMD EPYC, Intel Xeon).", "PBEsol points that settle a saddle, and its search for lower states, in the DFT code, 4 runs (81 atoms): 515 to 1,633 s each on 16 vCPUs (AMD EPYC, Intel Xeon).", "RPBE relaxation of a bulk metal in the DFT code (1 atoms): 8 s on 8 vCPUs (AMD EPYC).", "RPBE relaxation of a clean slab, 2 runs (80 atoms): 29 to 292 s each on 16 vCPUs (AMD EPYC).", "RPBE single point of a clean slab, with the search for lower states, in the DFT code (80 atoms): 360 s on 16 vCPUs (AMD EPYC).", "RPBE states of a free atom in the DFT code (1 atoms): 16 s on 8 vCPUs (AMD EPYC).", "RPBE points that settle a minimum, and its search for lower states, in the DFT code, 3 runs (81 atoms): 475 to 961 s each on 16 vCPUs (AMD EPYC).", "RPBE points that settle a saddle, and its search for lower states, in the DFT code, 4 runs (81 atoms): 947 to 2,417 s each on 16 vCPUs (AMD EPYC, Intel Xeon)."]}